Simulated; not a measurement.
{"formula": "YTaO4", "space_group": "C2/c", "property": "surface energy and band edges", "of": {"face": "(0 1 0)", "termination": "2 O, with Y at 0.86 Å beneath it as cut"}, "method": {"name": "r²SCAN on a slab, with HSE06 for the band edges that are marked so", "program": "dft", "known_error": "In our tests on ten faces, ionisation energies were on average 0.4 eV off in HSE06 and 0.8 in r²SCAN, and up to 1.1 and 1.7 too low (MgO), and seven faces' affinities 0.3 and 0.4 eV off on average, and up to 0.9 and 1.2; the surface energy is untested."}, "notes": ["The cut breaks 14.9 Y–O (2.36 Å) bonds per nm², for the two new faces together.", "The slab is bare and stoichiometric. A learned potential (PET-OMat) chose its cut and starting positions, from which r²SCAN relaxed it, with its middle held. A reconstruction may have been missed.", "The values leave out spin–orbit coupling.", "The remaining notes are on the crystal's structure and ground state.", "In a wide-gap oxide of Ti, V, Nb, Ta, Mo or W, the gap in r²SCAN is typically 0 to 15% below the measured edge of absorption, by our tests."], "structure": {"cell": {"a": 6.99, "b": 10.966, "c": 5.06, "beta": 130.65}, "sites": [["Y", "4e", 0, 0.1314, 0.25], ["Ta", "4e", 0, 0.6018, 0.25], ["O", "8f", 0.1575, 0.2903, 0.6607], ["O", "8f", 0.2426, 0.4686, 0.2118]], "relaxed_in": "r²SCAN", "starting_structure": "a calculated one from the Materials Project", "slab": {"atoms": 36, "thickness_A": 16.4, "surface_cell": {"a": 5.06, "b": 5.33, "gamma": 95.4}}}, "values": {"surface_energy_J_per_m2": 0.81, "ionisation_energy_eV": 7.83, "electron_affinity_eV": 3.18, "ionisation_energy_hse06_eV": 8.6, "electron_affinity_hse06_eV": 2.85, "gap_at_face_eV": 4.65, "tensile_surface_stress_averaged_over_directions_N_per_m": 1.1, "outer_atoms_move_out_from_slab_middle_A": {"O": -0.02}}, "ground_state": {"method": "r²SCAN", "program": "dft", "energy_above_hull_meV_per_atom": 0, "magnetic_order": "none"}, "run_times": {"this_property": ["The learned potential PET-OMat, first guess at the structure, which DFT may not use (12 atoms): 9 s on 4 vCPUs (Intel Xeon).", "The learned potential PET-OMat, screening and relaxations of candidate slabs, 3 runs (at most 128 atoms): from 74 s (1 face) to 5.7 min (14 faces) on 16 vCPUs (AMD EPYC), summing to 8.2 min.", "r²SCAN relaxation in a fixed cell, 6 runs (cell with vacuum): from 14 s (24 atoms, 16 k-points, 6 steps) to 35 s (60 atoms, 12 k-points, 7 steps) on 16 vCPUs (AMD EPYC), summing to 2.1 min.", "r²SCAN single point, 8 runs: from 6 s (12 atoms, 96 k-points) to 29 s (36 atoms, 16 k-points, cell with vacuum) on 4 vCPUs, summing to 2.0 min.", "r²SCAN single point, 4 runs (16 k-points, cell with vacuum): from 11 s (36 atoms) to 20 s (60 atoms) on 16 vCPUs (AMD EPYC), summing to 65 s.", "r²SCAN single point with band energies, 3 runs (16 k-points, cell with vacuum): from 21 s (36 atoms, bands at 38 k-points) to 53 s (60 atoms, bands at 29 k-points) on 16 vCPUs (AMD EPYC), summing to 2.1 min.", "r²SCAN single point with band energies, 2 runs (12 atoms, 45 k-points, bands at 1 k-point): 6 to 7 s each on 4 vCPUs (AMD EPYC).", "HSE06 single point with band energies (12 atoms, 45 k-points, bands at 4 k-points): 8 s on 16 vCPUs (AMD EPYC 9R45).", "HSE06 single point, 3 runs (cell with vacuum): from 82 s (24 atoms, 9 k-points) to 6.1 min (36 atoms, 6 k-points) on 16 vCPUs (AMD EPYC), summing to 13 min.", "Together these used 7.3 vCPU-hours.", "These runs were for 3 cuts of its faces together."]}}